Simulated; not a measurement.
{"title": "Selective deposition: binding and first reactions of HfCl₄ [hafnium tetrachloride] on bare amorphous Al₂O₃", "notation": "A star marks what is bound to the surface.", "series": [{"series": "Selective deposition: HfCl₄ [hafnium tetrachloride] on each surface", "what_changes": "the surface"}, {"series": "Selective deposition: each precursor on bare amorphous Al₂O₃", "what_changes": "the precursor"}], "method": {"slab": "The slab was cut from a glass that the learned potential PET-MAD-S 1.6 quenched from the melt, and that r²SCAN+rVV10 relaxed to zero stress. Its lower part is held, and carries three split water molecules. That potential placed the water, and annealed the slab, and r²SCAN+rVV10 then chose among several forms. For this record DFT relaxed all but the 52 held atoms of the slab's 99 (Al₃₆H₆O₅₇), in a periodic cell of 10.36 by 10.70 Å at 90° (1.11 nm²) that is 27.5 Å high.", "dft": "Plane-wave PAW DFT, with a cutoff of 540 eV (around which the plane waves fade out), the Γ point alone, Gaussian smearing of 0.01 eV and a dipole correction. Each gas is one molecule in a box, at the same cutoff. Structures were converged on r²SCAN+rVV10's own forces, to 0.03 eV/Å unless a doubt says otherwise, by our optimiser, in which a learned potential only chooses the next point. Each energy is then a single point with a search for lower electronic states, magnetic ones included. The values in HSE06-D3(BJ), optB88-vdW, rev-vdW-DF2 and ωB97M-V are such single points on r²SCAN+rVV10's structures, and not those methods' own minima or saddles.", "search_for_poses": "Poses of the whole molecule were proposed by the learned potential PET-MAD-S 1.6.0 and another learned potential, from 208 starts and by brief heating. DFT relaxed 6 of the lowest. The bound state is the lowest that stayed whole, of those and of the reactions' own starts, and a lower one may exist.", "search_for_reactions": "The sorts of reaction were chosen by rule, from the molecule's groups and the face's sites. Each was searched with the potential PET-MAD (PET-MAD-S 1.6, learned from r²SCAN without spin), with D3(BJ) added, from many docked starts at a few sites of each kind and from the lowest poses, by climbing from half-made bonds and by driving them. A second search with a learned potential proposed further paths. DFT followed the likeliest paths of the likeliest sorts, going by their tops and by how firmly their products are held. A product is its own path's, and a lower one may lie at another site. No barrier was searched for between the gas, the bound state and a path's own start. A lower path, or another reaction altogether, may exist.", "warnings": "The optimiser's points go through the program's interface for dynamics, which can warn of a trajectory's energy whenever the search jumps to an unrelated structure. A real change of electronic state at a given structure shows against its single point, and is then listed as a doubt.", "states": "All of these are r²SCAN+rVV10's, unless a key names another method. An atom's number is its place in the cell, and a bonded neighbour is any atom within about 1.3 times the sum of the covalent radii, which at a saddle can be a mere contact. Energies count from the surface before the step, with any arriving gas far away. An imaginary wavenumber is from DFT's curvature along a direction that the optimiser's model gave, so its size is a lower limit. A slab's gap and edges are those of the whole thin slab at its k-points, surface states and underside included, so they aren't the material's own. Where a molecule has no bound empty level, its LUMO is a state of its box. The dipole is the whole cell's, and is positive where its positive end is on top. Lists of vibrations hold the other atoms still, and so can give a smaller imaginary one. Positions are those of the molecule and the atoms that hold it, with the vacuum along +z."}, "known_errors": ["This method's transition states missed our check against measurements: r²SCAN+rVV10 put 18 of 19, mostly of small molecules on silicon and metals, lower against the gas than experiments do, and was off by 0.38 eV on average (76% of their mean size, or 3.7 decades in a rate at 250 °C), and rev-vdW-DF2 by 0.30 eV (59%). A second check judged r²SCAN+rVV10's mean errors by pass marks that we fixed beforehand. Its measurements are mostly of small molecules, and its desorptions mostly of weakly bound ones, near 200 K. The 55 free-energy barriers to desorption from metals were 22% off, mostly too high, which passes, but is no better than guessing one value for all (rev-vdW-DF2 was 30% off, mostly too low, and misses). Without Au and Ag r²SCAN+rVV10's error is 32%, which would miss. The 31 on bare oxides and graphite were 18% off, which passes (rev-vdW-DF2 was 29% off, and misses). The 20 prefactors of desorption were 1.5 decades off, mostly too high, which only just passes, but is no better than guessing one value for all. The 16 free-energy barriers to a first reaction on metals were 26% off, mostly too low, which misses (rev-vdW-DF2 was 26% off, mostly too low, and misses). The 14 free-energy barriers to a layer's decomposition on metals were 51% off, mostly too high, which misses, and is no better than guessing one value for all (rev-vdW-DF2 was 50% off, and misses). The worst was four times too high, in a perfect layer that left its fragments no free site, and 3 more layers gave no value. The 10 chances that a precursor reacts at a collision were 4.2 decades off, too high in 8, which misses, and is no better than guessing one value for all (rev-vdW-DF2 was 4.0 decades off, too high in 8, and misses). About half of those references are our estimates from the dose that saturates a face, whereas the calculation is for its best site. The 12 chances that H₂ or CH₄ reacts at a collision with a metal were 1.6 decades off, too high in 12, which passes (rev-vdW-DF2 was 1.0 decades off, too high in 10, and passes). The 43 full layers' densities were 27% off, which misses. On metals the outcome was right for 42 of 43 molecules that react on heating, and 18 of 27 that leave whole, which misses. Another 5 of its slowest cases hadn't ended. No rate was checked for a precursor of Mo, Ru or Hf, on a native oxide, or for any precursor on a layer.", "In r²SCAN+rVV10, 39 bound states moved by 0.02 eV on average (1% of the binding), and by 0.2 eV at most. The tops of 34 fastest reactions moved by 0.11 eV (11% of the barrier): four were lower by 0.1 to 0.5 eV, and three were higher, the worst by 0.8 and 1.2 eV. Once a slower reaction's top fell by 0.5 eV, which made it the fastest. Both searches share their potentials and their rules for sites, so they can miss the same path.", "Outside the rates, energies are electronic ones, extrapolated to no smearing, with no zero-point, thermal or entropy terms and no spin–orbit coupling. They hold for this slab and coverage, and the slab's size wasn't varied for this case.", "The face is one ideal slab, without steps, defects or impurities other than any that its description names, and it carries one such molecule in each cell.", "These are calculated steps on ideal slabs, and no forecast of whether or where a film grows, even where the methods agree. A rule that we built on such steps called 22 of 50 published cases of selective deposition rightly (44%), where always saying “no selectivity” gets 25."], "doubts": ["This is one patch of 1.1 nm² of one glass, whose sites differ from each other and from other patches'."], "binding": {"value": {"quantity": "adsorption energy, which is negative where it binds. With its sign turned it's the barrier to desorption, if none lies in the way of adsorption", "eV": {"r²SCAN+rVV10": -3.08, "HSE06-D3(BJ)": -3.25, "optB88-vdW": -2.88, "rev-vdW-DF2": -2.72, "ωB97M-V": -3.14}, "agreement": "The slab's 5 methods with dispersion agree on the sign, and span 0.53 eV, or 17% of r²SCAN+rVV10's value."}, "relaxed_poses_above_the_lowest_in_r²SCAN+rVV10_eV": "0.00 (it reacted), 0.17, 0.17, 0.63, 0.66, 0.69 (it reacted). These are the relaxations' own energies, before any search for a lower magnetic state.", "held_by": "2 bonds between its Hf and the face's O and 2 bonds between its Cl and the face's Al", "shortest_distances_Å": {"its Hf to the face's O": 2.13, "its Cl to the face's Al": 2.25}, "its_most_stretched_bond": "Hf–Cl, by 12%", "states": {"the surface alone": {"bonded_neighbours_Å": {"O71": "Al88 1.67, Al89 1.77", "O90": "Al75 1.70, Al89 1.81, Al54 1.96"}, "bader_charges_e": {"O71": -1.68, "O90": -1.71}, "gap_eV": {"r²SCAN+rVV10": 4.33, "HSE06-D3(BJ)": 5.39}, "band_edges_from_the_vacuum_eV": {"r²SCAN+rVV10": {"highest_filled": -7.2, "lowest_empty": -2.87}, "HSE06-D3(BJ)": {"highest_filled": -8.03, "lowest_empty": -2.64}}, "dipole_e_Å": -0.65}, "the free molecule": {"bonded_neighbours_Å": {"Hf100": "Cl104 2.30, Cl101 2.30, Cl103 2.30, Cl102 2.30"}, "bader_charges_e": {"Hf100": 2.39}, "homo_lumo_gap_eV": {"r²SCAN+rVV10": 5.88, "HSE06-D3(BJ)": 6.82}}, "the bound molecule": {"bonded_neighbours_Å": {"O71": "Al88 1.77, Al89 1.91, Hf100 2.13", "O90": "Al75 1.76, Al89 1.83, Al54 2.30, Hf100 2.14", "Hf100": "O71 2.13, O90 2.14, Cl103 2.35, Cl104 2.36, Cl102 2.56, Cl101 2.58"}, "bader_charges_e": {"O71": -1.58, "O90": -1.63, "Hf100": 2.53, "sum over the atoms from the gas": -0.22}, "gap_eV": {"r²SCAN+rVV10": 4.39, "HSE06-D3(BJ)": 5.46}, "dipole_e_Å": -0.99}}, "vibrations": {"method": "r²SCAN+rVV10, harmonic, with imaginary wavenumbers written as negative", "moving_atoms": "Cl4HfO2", "zero_point_energy_less_the_reactants_eV": 0.03, "wavenumbers_per_cm": [806, 644, 559, 458, 439, 364, 344, 324, 294, 267, 222, 215, 162, 136, 118, 97, 92, 82, 68, 51, 47]}, "positions_Å": "Al54 -0.42 4.61 13.78; O71 -1.51 6.51 16.30; Al75 -1.53 2.55 15.13; Al88 0.19 6.80 15.93; Al89 -2.73 5.70 15.08; O90 -1.78 4.22 15.59; Hf100 -1.54 4.84 17.63; Cl101 0.88 5.71 17.77; Cl102 -1.40 2.29 17.46; Cl103 -1.32 4.61 19.96; Cl104 -3.84 5.31 17.78"}, "reactions": [{"sort": "a reaction in which its Hf–Cl bond parts", "equation": "HfCl₄ → HfCl₃* + Cl*", "outcome": "All the structures that it had calculated, on any proposed path, were then linked to their near neighbours. The top that is given is the highest structure on the lowest such chain from the whole molecule to a product of this sort, perhaps at another site. A gap in it was bridged by driving the bonds in DFT. That product lies at about -3.2 eV in r²SCAN+rVV10, but the products that are given are the first search's. Any doubts or notes on a saddle or a path are the first search's.", "doubts": ["Its top is the highest structure on the lowest way through all that DFT's search calculated, and may be no true saddle."], "values": [{"quantity": "barrier, from the bound molecule to the approximate top", "eV": {"r²SCAN+rVV10": 0.13, "HSE06-D3(BJ)": 0.11, "optB88-vdW": 0.13, "rev-vdW-DF2": 0.13, "ωB97M-V": 0.15}, "agreement": "The slab's 5 methods with dispersion span 0.04 eV, or 31% of r²SCAN+rVV10's value."}, {"quantity": "energy of the approximate top, from the reactants apart", "eV": {"r²SCAN+rVV10": -2.95, "HSE06-D3(BJ)": -3.14, "optB88-vdW": -2.75, "rev-vdW-DF2": -2.59, "ωB97M-V": -2.99}, "agreement": "The slab's 5 methods with dispersion agree on the sign, and span 0.55 eV, or 19% of r²SCAN+rVV10's value."}, {"quantity": "reaction energy with all the products on the surface, from the reactants apart", "eV": {"r²SCAN+rVV10": -3.25, "HSE06-D3(BJ)": -3.43, "optB88-vdW": -3.05, "rev-vdW-DF2": -2.87, "ωB97M-V": -3.32}, "agreement": "The slab's 5 methods with dispersion agree on the sign, and span 0.56 eV, or 17% of r²SCAN+rVV10's value."}], "states": [{"state": "the approximate top", "lengths_Å": {"Hf100–Cl103": 2.82, "Hf100–O90": 2.05, "Cl103–Al75": 2.25}, "bonded_neighbours_Å": {"Al75": "O77 1.77, O90 1.80, O79 1.83, O67 1.89, Cl103 2.25", "O90": "Al75 1.80, Al89 1.89, Al54 2.15, Hf100 2.05", "Hf100": "O90 2.05, O71 2.19, Cl104 2.31, Cl102 2.35, Cl101 2.58, Cl103 2.82", "Cl103": "Al75 2.25, Hf100 2.82"}, "bader_charges_e": {"Al75": 2.57, "O90": -1.6, "Hf100": 2.51, "Cl103": -0.78}, "gap_eV": {"r²SCAN+rVV10": 4.44, "HSE06-D3(BJ)": 5.57}, "dipole_e_Å": -0.89}, {"state": "the path's end", "is": "a minimum", "energy_eV": -3.25, "lengths_Å": {"Hf100–Cl103": 3.94, "Hf100–O90": 1.98, "Cl103–Al75": 2.23}, "bonded_neighbours_Å": {"Al75": "O77 1.80, O90 1.80, O79 1.85, O67 1.91, Cl103 2.23", "O90": "Al75 1.80, Al89 1.86, Hf100 1.98", "Hf100": "O90 1.98, O71 2.12, Cl102 2.30, Cl104 2.35, Cl101 2.51", "Cl103": "Al75 2.23"}, "bader_charges_e": {"Al75": 2.57, "O90": -1.55, "Hf100": 2.51, "Cl103": -0.83, "sum over the atoms from the gas": -0.28}, "gap_eV": {"r²SCAN+rVV10": 4.43, "HSE06-D3(BJ)": 5.58}, "dipole_e_Å": -0.62, "other_bonds_since_the_reactants": "Al63–O77, O71–Hf100 and Al88–Cl101 formed, and Al54–O90 parted"}], "vibrations_at_its_top": {"method": "r²SCAN+rVV10, harmonic, with imaginary wavenumbers written as negative", "moving_atoms": "Cl4HfO2", "zero_point_energy_less_the_reactants_eV": 0.03, "wavenumbers_per_cm": [770, 648, 568, 459, 427, 397, 377, 358, 302, 278, 223, 164, 146, 134, 112, 111, 90, 72, 71, 48, -22]}, "positions_Å": {"the approximate top": "Al54 9.95 4.61 13.82; O67 7.56 2.72 13.54; O71 8.78 6.52 16.26; Al75 8.70 2.53 15.04; O77 9.16 0.84 14.75; O79 10.31 2.93 14.25; Al88 10.49 6.86 15.92; Al89 7.65 5.73 15.02; O90 8.70 4.25 15.53; Hf100 8.82 4.73 17.53; Cl101 11.03 6.01 17.92; Cl102 9.75 3.43 19.25; Cl103 7.66 2.21 17.00; Cl104 6.78 5.43 18.36", "the path's end": "O67 7.54 2.75 13.52; O71 8.84 6.48 16.25; Al75 8.62 2.50 15.07; O77 9.22 0.84 14.70; O79 10.22 2.98 14.28; Al88 10.50 6.92 15.86; Al89 7.63 5.63 15.06; O90 8.45 4.13 15.81; Hf100 9.18 4.81 17.52; Cl101 11.18 6.26 17.96; Cl102 7.47 4.97 19.06; Cl103 7.14 1.61 16.48; Cl104 10.43 2.86 17.85"}}, {"sort": "scission of its Hf–Cl bond", "equation": "HfCl₄ → HfCl₃* + Cl*", "outcome": "All the structures that it had calculated, on any proposed path, were then linked to their near neighbours. The top that is given is the highest structure on the lowest such chain from the whole molecule to a product of this sort, perhaps at another site. A gap in it was bridged by driving the bonds in DFT. That product lies at about -3.2 eV in r²SCAN+rVV10, but the products that are given are the first search's. Any doubts or notes on a saddle or a path are the first search's.", "doubts": ["Its top is the highest structure on the lowest way through all that DFT's search calculated, and may be no true saddle."], "values": [{"quantity": "barrier, from the bound molecule to the approximate top", "eV": {"r²SCAN+rVV10": 0.13, "HSE06-D3(BJ)": 0.11, "optB88-vdW": 0.13, "rev-vdW-DF2": 0.13, "ωB97M-V": 0.15}, "agreement": "The slab's 5 methods with dispersion span 0.04 eV, or 31% of r²SCAN+rVV10's value."}, {"quantity": "energy of the approximate top, from the reactants apart", "eV": {"r²SCAN+rVV10": -2.95, "HSE06-D3(BJ)": -3.14, "optB88-vdW": -2.75, "rev-vdW-DF2": -2.59, "ωB97M-V": -2.99}, "agreement": "The slab's 5 methods with dispersion agree on the sign, and span 0.55 eV, or 19% of r²SCAN+rVV10's value."}, {"quantity": "reaction energy with all the products on the surface, from the reactants apart", "eV": {"r²SCAN+rVV10": -3.25, "HSE06-D3(BJ)": -3.43, "optB88-vdW": -3.05, "rev-vdW-DF2": -2.87, "ωB97M-V": -3.32}, "agreement": "The slab's 5 methods with dispersion agree on the sign, and span 0.56 eV, or 17% of r²SCAN+rVV10's value."}], "notes": ["In the potential, 2 of the 20 paths that were found reached the product with no saddle."], "states": [{"state": "the approximate top", "lengths_Å": {"Hf100–O71": 2.19, "Cl103–Al75": 2.25, "Hf100–Cl103": 2.82}, "bonded_neighbours_Å": {"O71": "Al88 1.77, Al89 1.85, Hf100 2.19", "Al75": "O77 1.77, O90 1.80, O79 1.83, O67 1.89, Cl103 2.25", "Hf100": "O90 2.05, O71 2.19, Cl104 2.31, Cl102 2.35, Cl101 2.58, Cl103 2.82", "Cl103": "Al75 2.25, Hf100 2.82"}, "bader_charges_e": {"O71": -1.6, "Al75": 2.57, "Hf100": 2.51, "Cl103": -0.78}, "gap_eV": {"r²SCAN+rVV10": 4.44, "HSE06-D3(BJ)": 5.57}, "dipole_e_Å": -0.89}, {"state": "the path's end", "is": "a minimum", "energy_eV": -3.25, "lengths_Å": {"Hf100–O71": 2.12, "Cl103–Al75": 2.23, "Hf100–Cl103": 3.93}, "bonded_neighbours_Å": {"O71": "Al88 1.76, Al89 1.89, Hf100 2.12", "Al75": "O77 1.80, O90 1.80, O79 1.85, O67 1.91, Cl103 2.23", "Hf100": "O90 1.98, O71 2.12, Cl102 2.30, Cl104 2.35, Cl101 2.50", "Cl103": "Al75 2.23"}, "bader_charges_e": {"O71": -1.58, "Al75": 2.57, "Hf100": 2.51, "Cl103": -0.83, "sum over the atoms from the gas": -0.28}, "gap_eV": {"r²SCAN+rVV10": 4.42, "HSE06-D3(BJ)": 5.58}, "dipole_e_Å": -0.61, "other_bonds_since_the_reactants": "Al63–O77, Al88–Cl101 and O90–Hf100 formed, and Al54–O90 parted"}]}], "rates": {"about": "Rates are by transition-state theory, from each named method's energies on r²SCAN+rVV10's structures, with a value for each temperature. The spread is the range of the methods' logarithms. rev-vdW-DF2 and optB88-vdW are close kin, so their agreement shows little. Gases are ideal, with their translation, rigid rotation, symmetry number and spin. Calculated vibrations are r²SCAN+rVV10's harmonic ones, of the whole molecule and of the surface's light atoms that it engages. A small imaginary one counts as real, and any under 50 cm⁻¹ is raised to that. Estimated vibrations come from a rule of ours, which turns a gas's rigid motions into soft vibrations and is fitted to calculated ones, so their prefactors are only typical ones. On 919 calculated states, most of them outside that fit, it misses the free energy's thermal part by 12% on average (about 13-fold in a rate at 280 °C), and by far more with bulky ligands, so it's shifted to match a like calculated state where there is one. Every site is taken to cover 0.2 nm², to match the calculated one, to ignore its neighbours and to trap each molecule that strikes it while it's empty. Desorption follows from that by detailed balance. “At once” marks a constant over kT/h, about 10¹³ s⁻¹, where this theory fails and no spread is given. A reaction's rate is how fast an unreacted site is converted for good, if that were its only reaction. A product can fall back until its by-product leaves, or until a further step uses it up, which is assumed to take a second. Only the time that a site spends unreacted is counted, so a rate can exceed that step's. The rate includes the wait for a molecule, so it can't exceed the collisions, and methods that all reach that limit may still differ on the barrier. Tunnelling, other conformers and a weakly bound molecule's free gliding are left out, so the spread isn't the whole error. These are single steps on an ideal face, and not rates of growth.", "celsius": [150, 250, 350, 450], "gas_pressure_Pa": 10, "log10_collisions_with_a_site_per_second": [4.2, 4.1, 4.1, 4.0], "the_whole_molecule": {"vibrations": "calculated", "entropy_of_adsorption_J_per_mol_K_at_250_C_and_1_bar": -188, "desorption": {"log10_prefactor_per_second_at_250_C": 17.7, "arrhenius_activation_energy_eV_at_250_C": {"r²SCAN+rVV10": 2.97, "rev-vdW-DF2": 2.62, "optB88-vdW": 2.77, "HSE06-D3(BJ)": 3.14, "ωB97M-V": 3.03}, "log10_rate_constant_per_second": {"r²SCAN+rVV10": [-17.7, -10.9, -6.4, -3.1], "rev-vdW-DF2": [-13.5, -7.5, -3.5, -0.6], "optB88-vdW": [-15.4, -9.0, -4.8, -1.7], "HSE06-D3(BJ)": [-19.7, -12.5, -7.7, -4.2], "ωB97M-V": [-18.4, -11.5, -6.8, -3.5], "spread": [6.2, 5.0, 4.2, 3.6]}}, "log10_share_of_sites_taken_if_it_did_not_react": {"r²SCAN+rVV10": [0.0, 0.0, 0.0, 0.0], "rev-vdW-DF2": [0.0, 0.0, 0.0, 0.0], "optB88-vdW": [0.0, 0.0, 0.0, 0.0], "HSE06-D3(BJ)": [0.0, 0.0, 0.0, 0.0], "ωB97M-V": [0.0, 0.0, 0.0, 0.0], "spread": [0.0, 0.0, 0.0, 0.0]}}, "reactions": [{"equation": "HfCl₄ → HfCl₃* + Cl*", "note": "An approximate top stands in for its transition state, so its rate is rough. By r²SCAN+rVV10 at 150 °C its product mostly falls back, so its rate rests on the assumed further step, and would be higher if that is quicker.", "vibrations": "calculated", "over_its_transition_state_from_the_bound_molecule": {"log10_prefactor_per_second_at_250_C": 12.2, "arrhenius_activation_energy_eV_at_250_C": {"r²SCAN+rVV10": 0.13, "rev-vdW-DF2": 0.13, "optB88-vdW": 0.13, "HSE06-D3(BJ)": 0.11, "ωB97M-V": 0.15}, "log10_rate_constant_per_second": {"r²SCAN+rVV10": [10.7, 11.0, 11.2, 11.3], "rev-vdW-DF2": [10.7, 11.0, 11.2, 11.3], "optB88-vdW": [10.7, 11.0, 11.2, 11.3], "HSE06-D3(BJ)": [10.9, 11.2, 11.3, 11.5], "ωB97M-V": [10.5, 10.8, 11.0, 11.2], "spread": [0.4, 0.4, 0.3, 0.3]}}, "log10_reverse_rate_constant_per_second": {"r²SCAN+rVV10": [8.6, 9.2, 9.7, 10.0], "rev-vdW-DF2": [8.8, 9.4, 9.9, 10.2], "optB88-vdW": [8.6, 9.3, 9.7, 10.1], "HSE06-D3(BJ)": [8.6, 9.3, 9.7, 10.1], "ωB97M-V": [8.2, 9.0, 9.5, 9.8], "spread": [0.6, 0.4, 0.4, 0.4]}, "log10_rate_of_first_reaching_its_product_per_site_per_second": {"r²SCAN+rVV10": [4.2, 4.1, 4.1, 4.0], "rev-vdW-DF2": [4.2, 4.1, 4.1, 4.0], "optB88-vdW": [4.2, 4.1, 4.1, 4.0], "HSE06-D3(BJ)": [4.2, 4.1, 4.1, 4.0], "ωB97M-V": [4.2, 4.1, 4.1, 4.0], "spread": [0.0, 0.0, 0.0, 0.0]}, "log10_rate_per_site_per_second_if_it_were_the_only_reaction": {"r²SCAN+rVV10": [2.1, 1.7, 1.5, 1.3], "rev-vdW-DF2": [1.9, 1.5, 1.3, 1.1], "optB88-vdW": [2.1, 1.7, 1.5, 1.3], "HSE06-D3(BJ)": [2.3, 1.9, 1.6, 1.4], "ωB97M-V": [2.2, 1.8, 1.6, 1.4], "spread": [0.4, 0.4, 0.3, 0.3]}}, {"equation": "HfCl₄ → HfCl₃* + Cl*", "note": "An approximate top stands in for its transition state, so its rate is rough. By r²SCAN+rVV10 at 150 °C its product mostly falls back, so its rate rests on the assumed further step, and would be higher if that is quicker.", "vibrations": "calculated and estimated", "over_its_transition_state_from_the_bound_molecule": {"log10_prefactor_per_second_at_250_C": 12.2, "log10_rate_constant_per_second": {"r²SCAN+rVV10": [10.7, 11.0, 11.2, 11.3], "rev-vdW-DF2": [10.7, 11.0, 11.2, 11.3], "optB88-vdW": [10.7, 11.0, 11.2, 11.3], "HSE06-D3(BJ)": [10.9, 11.2, 11.3, 11.5], "ωB97M-V": [10.5, 10.8, 11.0, 11.2], "spread": [0.4, 0.4, 0.3, 0.3]}}, "log10_rate_per_site_per_second_if_it_were_the_only_reaction": {"r²SCAN+rVV10": [2.1, 1.7, 1.5, 1.3], "rev-vdW-DF2": [1.9, 1.5, 1.3, 1.1], "optB88-vdW": [2.1, 1.7, 1.5, 1.3], "HSE06-D3(BJ)": [2.3, 1.9, 1.6, 1.4], "ωB97M-V": [2.2, 1.8, 1.6, 1.4], "spread": [0.4, 0.4, 0.3, 0.3]}}]}, "run_times": ["placing of the adsorbate's starts, by geometry alone: 3 s on 4 vCPUs (Intel Xeon).", "relaxations with a learned potential, and not DFT, 2 runs (104 atoms): 2 to 33 s each on one shared H100.", "anneals by molecular dynamics, and relaxations with a learned potential, and not DFT, 3 runs (104 atoms): 34 to 59 s each on one shared H100.", "search for poses with the learned potential PET-MAD-S 1.6.0 and D3 (104 atoms): 1,247 s on 16 vCPUs (AMD EPYC).", "r²SCAN+rVV10 relaxation, with the learned potential PET-MAD choosing the steps, 10 runs (99 to 104 atoms): 28 to 268 s each on 16 vCPUs (AMD EPYC, Intel Xeon).", "r²SCAN+rVV10 single point, with a search for lower electronic states, 12 runs (99 to 104 atoms): 31 to 199 s each on 16 vCPUs (AMD EPYC, Intel Xeon).", "r²SCAN+rVV10 relaxation of a molecule in the DFT code, with the learned potential PET-MAD choosing the steps (5 atoms): 19 s on 8 vCPUs (AMD EPYC).", "r²SCAN+rVV10 single point of a molecule in the DFT code, with a search for lower electronic states (5 atoms): 35 s on 8 vCPUs (AMD EPYC).", "search for the step's paths with the learned potential PET-MAD and D3(BJ) (104 atoms): 3,310 s on 16 vCPUs (AMD EPYC).", "first guesses at the step's saddles with the learned potential PET-MAD and D3(BJ) (104 atoms): 612 s on 16 vCPUs (AMD EPYC).", "searches for saddles and their ends with a learned potential, and not DFT, 3 runs (104 atoms): 39 to 121 s each on one shared H100.", "turning groups about their bonds, with no energies: 2 s on 4 vCPUs (Intel Xeon).", "checks of the proposed structures with the learned potential PET-MAD and D3(BJ) (104 atoms): 285 s on 8 vCPUs (AMD EPYC).", "r²SCAN+rVV10 search for saddles and their ends in the DFT code, with the learned potential PET-MAD choosing the steps, 2 runs (104 atoms): 632 to 671 s each on 32 vCPUs (AMD EPYC).", "rev-vdW-DF2 single point of a molecule in the DFT code, with a search for lower electronic states (5 atoms): 25 s on 8 vCPUs (AMD EPYC).", "optB88-vdW single point of a molecule in the DFT code, with a search for lower electronic states (5 atoms): 25 s on 8 vCPUs (AMD EPYC).", "HSE06-D3(BJ) single point of a molecule in the DFT code, with a search for lower electronic states (5 atoms): 31 s on 8 vCPUs (AMD EPYC).", "ωB97M-V single point of a molecule in the DFT code, with a search for lower electronic states (5 atoms): 54 s on 8 vCPUs (AMD EPYC).", "rev-vdW-DF2 single point, with a search for lower electronic states, 3 runs (99 to 104 atoms): 26 to 124 s each on 16 vCPUs (AMD EPYC, Intel Xeon).", "optB88-vdW single point, with a search for lower electronic states, 3 runs (99 to 104 atoms): 33 to 50 s each on 16 vCPUs (AMD EPYC, Intel Xeon).", "HSE06-D3(BJ) single point, with a search for lower electronic states (99 atoms): 15 s on one H200.", "ωB97M-V single point, with a search for lower electronic states (99 atoms): 22 s on one H200.", "rev-vdW-DF2 single points on 3 structures in the DFT code, with a search for lower electronic states, 2 runs (104 atoms): 100 to 442 s each on 16 vCPUs (AMD EPYC, Intel Xeon).", "optB88-vdW single points on 3 structures in the DFT code, with a search for lower electronic states, 2 runs (104 atoms): 198 to 222 s each on 16 vCPUs (AMD EPYC, Intel Xeon).", "HSE06-D3(BJ) single points on 3 structures in the DFT code, with a search for lower electronic states, 2 runs (104 atoms): 460 to 979 s each on 16 vCPUs (AMD EPYC, Intel Xeon).", "ωB97M-V single points on 3 structures in the DFT code, with a search for lower electronic states, 2 runs (104 atoms): 1,303 to 1,734 s each on 16 vCPUs (AMD EPYC).", "r²SCAN+rVV10 force constants by finite differences in the DFT code, 6 runs (99 to 104 atoms): 280 to 1,344 s each on 16 vCPUs (AMD EPYC, Intel Xeon).", "r²SCAN+rVV10 force constants by finite differences in the DFT code (5 atoms): 127 s on 8 vCPUs (AMD EPYC).", "HSE06-D3(BJ) single point, with a search for lower electronic states, 2 runs (104 atoms): 180 to 311 s each on 16 vCPUs (Intel Xeon).", "ωB97M-V single point, with a search for lower electronic states, 2 runs (104 atoms): 363 to 883 s each on 16 vCPUs (AMD EPYC, Intel Xeon).", "r²SCAN+rVV10 search for saddles and their ends in the DFT code, with the learned potential PET-MAD choosing the steps (104 atoms): 437 s on 16 vCPUs (AMD EPYC)."]}